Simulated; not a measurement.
{"formula": "UV2Al20", "space_group": "Fd-3m", "property": "surface energy and work function", "of": {"face": "(1 1 1)", "terminations": ["U, with 3 Al at 0.57 Å beneath it as cut", "3 Al, with 3 Al at 0.26 Å and 6 Al at 0.98 Å beneath it as cut"]}, "method": {"name": "r²SCAN on a slab", "program": "dft", "known_error": "In our r²SCAN tests on four faces of Fe and Ni, work functions were 0.25 to 1.0 eV too low, and Fe's mean surface energy matched measurement; other magnets' are untested."}, "notes": ["The slab was started in the crystal's magnetic order, and no other was tried at the face.", "Its f electrons can settle in other orbitals than the crystal's, which isn't checked directly. In our tests that moved a metal's surface energy by about 0.1 J/m², and made an oxide's far too high.", "The surface stress is rough: in our test on one face of a metal, it went from 0.8 to 1.9 N/m with the mesh and the thickness.", "The moments are sizes, for each element's outermost atoms, however deep those lie. Each is within a sphere whose radius is about 0.4 of its atom's shortest bond, so a change in that bond at the face changes the value by that alone.", "The cut breaks 33.6 Al–Al (2.67 to 3.06 Å), 11.2 U–Al (3.11 to 3.17 Å) and 3.4 V–Al (2.55 Å) bonds per nm², for the two new faces together.", "The slab's two sides differ, so its energy and stress are their means, and any pair of numbers is in the order of the terminations.", "The slab is bare and stoichiometric. A learned potential (PET-OMat) chose its cut and starting positions, from which r²SCAN relaxed it, with its middle held. A reconstruction may have been missed, and no other thickness was tried.", "The values leave out spin–orbit coupling.", "The remaining notes are on the crystal's structure and ground state.", "A partly filled 5f shell has several states in r²SCAN, and a calculation can end in one that is up to 0.1 eV per atom above the lowest, with another gap and another ranking of the magnetic orders. In our tests, r²SCAN's volumes for metals with moments on uranium ran from 4% too small to 7% too large.", "DFT can miss strong correlation in the 5f bands of uranium, so the real states at the Fermi level may be quite different.", "r²SCAN can give a metal moments that are too large, or that the real one lacks, and can choose the wrong order."], "caution": "Some of these results are doubtful; see the notes after them.", "structure": {"origin_choice": 2, "cell": {"a": 14.365}, "sites": [["U", "8a", 0.125, 0.125, 0.125], ["V", "16d", 0.5, 0.5, 0.5], ["Al", "16c", 0, 0, 0], ["Al", "48f", 0.4877, 0.125, 0.125], ["Al", "96g", 0.0593, 0.0593, 0.3249]], "relaxed_in": "r²SCAN", "starting_structure": "a calculated one from the Materials Project", "slab": {"atoms": 92, "thickness_A": 16.6, "surface_cell": {"a": 10.16, "b": 10.16, "gamma": 120.0}}}, "values": {"mean_surface_energy_J_per_m2": 1.22, "work_function_eV": [3.85, 4.45], "mean_tensile_surface_stress_averaged_over_directions_N_per_m": 2.0, "outer_atoms_move_out_from_slab_middle_A": [{"U": -0.22}, {"Al": 0.01}], "moment_within_spheres_of_topmost_atoms_μB": [{"U": 2.54}, {"U": 2.18}], "their_moment_within_spheres_in_the_crystal_μB": [{"U": 2.24}, {"U": 2.24}]}, "ground_state": {"method": "r²SCAN", "program": "dft", "energy_above_hull_meV_per_atom": 0, "magnetic_order": "antiferromagnetic"}, "notes_on_the_results": {"notes": ["Those differ slightly, which adds to the error of any difference between the runs, and can by itself fail a check.", "Another cut of this face gives 1.3 J/m², as the mean of its two sides.", "The remaining notes are on the crystal's structure and ground state.", "The ground state's moments on uranium are the spins alone, without the orbital moments that spin–orbit coupling brings. The real moments on uranium, and their order, may be quite different, and in many such metals they vanish."]}, "run_times": {"this_property": ["The learned potential PET-OMat, first guess at the structure, which DFT may not use (46 atoms): 10 s on 4 vCPUs (AMD EPYC).", "The learned potential PET-OMat, screening and relaxations of candidate slabs, 5 runs: from 8 s (at most 96 atoms) to 3.0 min (at most 200 atoms, 5 faces) on 16 vCPUs, summing to 6.5 min.", "r²SCAN relaxation in a fixed cell, 5 runs (spin-polarised, cell with vacuum): from 3.0 min (92 atoms, 16 k-points, 5 steps) to 19 min (138 atoms, 12 k-points, 7 steps) on 16 vCPUs (Intel Xeon), summing to 48 min.", "r²SCAN single point, 7 runs (spin-polarised): from 1.9 min (92 atoms, 36 k-points, cell with vacuum) to 19 min (138 atoms, 24 k-points, cell with vacuum) on 16 vCPUs, summing to 65 min.", "r²SCAN relaxation in a fixed cell (92 atoms, 16 k-points, spin-polarised, cell with vacuum, 4 steps): 46 min on 16 vCPUs (Intel Xeon).", "r²SCAN single point (92 atoms, 36 k-points, spin-polarised, cell with vacuum): 78 min on 16 vCPUs (Intel Xeon).", "r²SCAN single point (46 atoms, 312 k-points, spin-polarised): 1.9 h on 32 vCPUs (Intel Xeon).", "r²SCAN single point, with its SCF unconverged (46 atoms, 312 k-points, spin-polarised): 96 min on 16 vCPUs (Intel Xeon).", "Together these used 152 vCPU-hours.", "These runs were for 6 cuts of its faces together."]}}